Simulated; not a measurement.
{"formula": "YTiRh2", "space_group": "P4/mmm", "property": "orbital make-up of the electronic states", "method": {"name": "r²SCAN, with Löwdin's projections of the states", "program": "our DFT code", "known_error": "In our tests on 61 crystals, our DFT code and VASP agreed within 0.05 eV on a centre and 1 point on a share nine times in ten, but another choice of orbitals often changes a share by 10 to 60% of itself, and typically moves a centre by 0.1 eV, or by 0.3 for an early metal's d and 0.7 for a metal's p."}, "notes": ["Our DFT code projects the states on free atoms' orbitals, made orthogonal by Löwdin's method, and our own script averages over energy, so counts and shares are approximate.", "A shell's centre is the mean energy of the middle 80% of its filled states, over all its element's atoms, and its marks are the means around their 10% and 90% points. Its count includes its share of the bonds, so a formally empty shell has one too.", "Energies are from the Fermi level, and states are counted down to −12 eV, or −17 for Y 4d and Ti 3d. A shell may have gaps between its marks, so its centre is a mean and needn't be a level. Weight in a distant band can pull a mark far out, and the centre too.", "Densities of states are of both spins, and are converged to about 5%, except beside narrow peaks and in dips. Those at the Fermi level are averaged over about 0.1 eV, so beside a steep edge they take in its tail.", "The rest of the states lies in shells that aren't named, such as most elements' outer s, or in no orbital, as between the atoms. Most metals' empty p shells aren't projected on, so their neighbours' counts and shares take in part of that weight.", "The d shell of Y is wide enough to take in part of the neighbours' states, so its weight in the filled states and at the Fermi level can be too high."], "values": {"filled_shells": {"Y 4d": {"electrons_per_atom": 2.1, "centre_eV": -2.49, "lower_mark_eV": -4.4, "upper_mark_eV": -0.5}, "Ti 3d": {"electrons_per_atom": 2.7, "centre_eV": -2.8, "lower_mark_eV": -4.5, "upper_mark_eV": -0.5}, "Rh 4d": {"electrons_per_atom": 8.3, "centre_eV": -2.98, "lower_mark_eV": -4.3, "upper_mark_eV": -1.6}}, "states_at_the_fermi_level_per_eV_per_atom": 0.7, "mean_states_per_eV_per_atom_in_ranges_from_the_fermi_level": {"−1.5 to 0 eV": 0.5, "−0.3 to 0 eV": 0.61, "0 to 0.3 eV": 0.94, "0 to 1.5 eV": 1.17}, "shares_at_the_fermi_level_percent": {"Ti 3d": 36, "Rh 4d": 26, "Y 4d": 23, "the rest": 14}, "states_at_the_fermi_level_per_eV_per_atom_of_its_element": {"Y 4d": 0.65, "Ti 3d": 1.02, "Rh 4d": 0.37}}, "structure": {"cell": {"a": 3.138, "c": 7.009}, "sites": [["Y", "1a", 0, 0, 0], ["Ti", "1b", 0, 0, 0.5], ["Rh", "2h", 0.5, 0.5, 0.2914]], "relaxed_in": "r²SCAN", "starting_structure": "a calculated one from the Alexandria database"}, "ground_state": {"method": "r²SCAN", "program": "our DFT code", "energy_above_hull_meV_per_atom": 41, "magnetic_order": "none"}, "notes_on_the_results": {"notes": ["Within 1.5 eV of the Fermi level the density of states, per eV and atom and averaged over about 0.1 eV, is highest (1.81) at +1.15 eV. Within 1.5 eV of the Fermi level it is lowest (0.41) at −0.90 eV."]}, "run_times": {"this_property": ["Our DFT code, r²SCAN single point with density of states (4 atoms, 605 k-points, 4,410-point k-mesh for the density of states): 20 s on 4 vCPUs (AMD EPYC)."]}}